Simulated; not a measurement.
{"formula": "LaCuMg2S4", "space_group": "Cmcm", "property": "electronic permittivity and Born charges", "method": {"name": "HSE06 perturbation theory, with the ions held, on the structure from r²SCAN", "program": "dft", "known_error": "In our tests of HSE06 on 19 crystals without moments, the electronic permittivity was typically 2% from the measured one, and at worst 35% too low."}, "notes": ["The indices and the reflectance, at normal incidence, hold well below the gap and above the vibrations, and the polarisability is by Clausius and Mossotti's relation. A single permittivity is a mean over directions, and the single index and the reflectance follow from the mean electronic permittivity. The principal indices are listed lowest first, and the birefringence is their spread.", "Tensors have x along a and y in the plane of a and b, and a Born tensor is that of the atom at its site's listed position, with a row for each direction of the field. An element's sites are numbered in the structure's order.", "The remaining notes are on the crystal's structure and ground state.", "r²SCAN puts Cu's and Ag's filled d levels too high, so such a compound's gap is typically 0.6 to 1.1 eV too narrow, and can close."], "caution": "Some of these results are doubtful; see the notes after them.", "values": {"electronic_permittivity": 6.19, "refractive_index": 2.49, "principal_refractive_indices": [2.421, 2.514, 2.528], "birefringence": 0.106, "reflectance_below_the_gap": 0.182, "electronic_polarisability_Å3_per_formula_unit": 23.4, "electronic_permittivity_tensor": [[6.39, 0, 0], [0, 6.32, 0], [0, 0, 5.86]], "born_charges_e": [{"site": "La", "mean": 4.2, "tensor": [[4.62, 0, 0], [0, 4.56, 0], [0, 0, 3.42]]}, {"site": "Cu", "mean": 0.54, "tensor": [[0.56, 0, 0], [0, 0.33, 0], [0, 0, 0.74]]}, {"site": "Mg", "mean": 2.45, "tensor": [[2.46, 0, 0], [0, 2.35, 0], [0, -0.09, 2.54]]}, {"site": "S1", "mean": -2.51, "tensor": [[-2.64, 0, 0], [0, -2.45, 0.08], [0, -0.01, -2.46]]}, {"site": "S2", "mean": -2.26, "tensor": [[-2.55, 0, 0], [0, -2.46, 0], [0, 0, -1.78]]}, {"site": "S3", "mean": -2.43, "tensor": [[-2.45, 0, 0], [0, -2.34, -0.34], [0, -0.28, -2.5]]}]}, "structure": {"cell": {"a": 3.838, "b": 12.507, "c": 12.87}, "sites": [["La", "4c", 0, 0.1185, 0.25], ["Cu", "4c", 0, 0.8494, 0.25], ["Mg", "8f", 0, 0.3734, 0.0553], ["S", "4a", 0, 0, 0], ["S", "4c", 0, 0.4465, 0.25], ["S", "8f", 0, 0.271, 0.6143]], "relaxed_in": "r²SCAN", "starting_structure": "a calculated one from the Alexandria database"}, "ground_state": {"method": "r²SCAN", "program": "dft", "energy_above_hull_meV_per_atom": 48, "magnetic_order": "none"}, "notes_on_the_results": {"notes": ["Where the gap without exact exchange is narrow or closed, as it is here, HSE06's electronic permittivity can be far off.", "The structure's stability wasn't tested in HSE06. In r²SCAN a vibration at Γ is imaginary, at 46i cm⁻¹."]}, "run_times": {"this_property": ["HSE06 single point (16 atoms, 12 k-points): 13 s on 16 vCPUs (Intel Xeon).", "HSE06 DFPT permittivity and Born charges with their ground state (16 atoms, 12 k-points, further k-points of its own for the field's response): 2.5 min on 16 vCPUs (AMD EPYC).", "Together these used 43 vCPU-minutes."]}}